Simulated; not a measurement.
{"material": "amorphous SiO₂/largely crystalline HfO₂ with an oxide layer of 75% Ba and 25% Tb", "family": "dipole layers between amorphous silica and largely crystalline hafnia", "design": {"dopant": "Tb", "codopant": "Ba", "share": 75}, "added_cations_1e14_per_cm2": {"Ba": 5.44, "Tb": 1.81}, "method": "Learned potentials made this structure. NEP89 quenched the two films, and PET-MAD relaxed them, and then, with every mass set to 25 u, melted the middle of the stack at 5000 K, held it at 3200 K for 4.5 ps, cooled it to 1400 K in 9 ps and then to 100 K, and relaxed it. r²SCAN in our DFT code at 500 eV (PAW, Γ point, dipole correction) then relaxed it for up to 12 steps, towards 0.12 eV/Å. Atoms tagged 0 stayed where the potentials put them, and those tagged 2 moved as one body. The undoped stacks' and crystalline oxides' values were calculated beforehand in our DFT code, with the same PAW files. A threshold shift is the vacuum step of a blank, which is the same stack with a layer of HfO₂, less this stack's. The learned potential is poor for open 4f shells, so it melted Y in place of Tb, and only the DFT relaxation tells the two apart. There Tb is trivalent, with its 4f electrons held in the core, so their levels are left out of the gap.", "check_against_measurements": "This method missed its check: for six elements, differences between mean shifts were 0.32 V off, where 0.25 was allowed and predicting no change gives 0.44. That supports a large change's direction, and not its size. The other quantities are unchecked. No measured shift was compared for Ba. No measured shift was compared for Tb.", "limits": "There is no silicon channel, gate metal or fixed charge, and the layer was put at the interface by hand. The potentials have no explicit long-range electrostatics. PET-MAD's energies favour large dipoles more than r²SCAN's do, so it probably exaggerates differences between layers. The slab's free faces can set its gap. The melt's height is fixed by an assumed volume for each oxide, which the added thickness mostly repeats.", "note": "This is one small glass. Its step scatters from glass to glass by 0.6 to 1.2 V, depending on the layer, so only the mean of many is a prediction. A state's shares are as our DFT code divides it among the atoms, and another division would give other shares.", "caution": "Some of these results are doubtful; see the notes after them.", "zero_of_the_shifts": "The blank only adds HfO₂ to HfO₂, which should shift nothing, yet its vacuum step lies 0.26 ± 0.05 V from that of the stack with no layer, for an unknown cause. So the zero of these shifts is unsure by about that much, and those from the blank were mostly more negative than the measured ones.", "threshold_shift_of_all_cells_V": {"mean": -1.059, "standard_error": 0.084, "cells": 127, "mean_from_the_stack_with_no_layer": -0.798}, "r2SCAN": {"vacuum_step_hafnia_less_silica_eV": 1.554, "slab_gap_eV": 2.45, "highest_filled_state_shares": {"Si": 0.0, "O": 0.95, "Hf": 0.05, "Ba": 0.01, "Tb": 0.0}, "lowest_empty_state_shares": {"Si": 0.31, "O": 0.67, "Hf": 0.0, "Ba": 0.02, "Tb": 0.0}, "threshold_shift_V": -3.466, "largest_force_left_eV_per_angstrom": 0.099, "dopants": {"Ba": {"effective_coordination_number": 5.56, "oxygen_bond_angstrom": 2.637, "share_of_its_oxygens_on_Si": 0.61, "share_of_its_oxygens_on_Hf": 0.54}, "Tb": {"effective_coordination_number": 4.84, "oxygen_bond_angstrom": 2.261, "share_of_its_oxygens_on_Si": 0.56, "share_of_its_oxygens_on_Hf": 0.56}}, "Si_O_Si_bridges": 41, "oxygens_on_one_Si": 14, "O_O_bonds": 0}, "structure_from_the_learned_potentials": {"cell_angstrom": [10.5, 10.5, 30.0], "elements": "Si Si O O O O Si Si O Si Si Si O O Si O O O O O Si Si Si O Si Si O O Si Si O Si O O O O O Si Si O O O O O O O O O O O Si O Si O O O Si O O O Si O O O O O O O O Si Si O O O O O O O O Hf Hf O Hf Hf O O Hf O O Hf Hf O O O Hf O O O O O O O Hf O O Hf Hf Hf Hf O O Hf Hf O O O Hf Hf O O O O O O Hf O O Hf Hf O O O O Hf O O Hf O O O Hf O Hf O Ba O Ba Ba O O O O Ba O O O Ba Tb O Ba Tb", "tags": "01010001011101111101010101100000111011110001101110110101101000011001101012222211222222211221121212121111111222211221222111212212121221111122111111111111111111111", "positions_angstrom": [[0.085, 1.847, 6.487], [1.101, 8.188, 9.547], [5.733, 1.923, 9.15], [0.207, 2.597, 12.592], [9.48, 2.924, 5.856], [9.494, 8.159, 6.427], [8.336, 3.964, 6.483], [2.879, 7.807, 16.931], [6.788, 7.422, 6.198], [0.489, 3.779, 13.761], [7.87, 1.882, 11.435], [5.151, 1.542, 10.612], [6.843, 3.628, 5.908], [3.721, 8.87, 12.634], [4.688, 8.95, 11.351], [6.773, 6.343, 13.237], [7.344, 6.225, 15.901], [0.039, 9.855, 12.888], [8.656, 5.58, 6.379], [8.423, 8.444, 13.036], [0.212, 9.227, 6.778], [9.926, 3.746, 11.642], [4.4, 2.756, 8.755], [8.378, 3.345, 11.952], [8.275, 7.118, 6.859], [8.836, 7.616, 9.911], [1.552, 8.939, 10.853], [4.267, 8.167, 5.416], [3.259, 9.254, 6.166], [3.869, 7.798, 8.534], [1.657, 8.867, 6.055], [5.261, 3.991, 6.169], [2.064, 3.605, 14.15], [7.957, 6.795, 11.001], [1.71, 7.881, 15.823], [4.216, 2.88, 5.544], [4.591, 0.066, 10.889], [2.836, 2.385, 15.082], [7.287, 7.52, 12.301], [3.859, 2.62, 10.348], [1.594, 2.156, 5.938], [10.28, 0.24, 6.291], [2.362, 7.375, 8.962], [4.595, 8.082, 9.97], [6.186, 8.635, 11.88], [8.092, 7.309, 8.479], [8.453, 1.727, 9.91], [9.967, 4.028, 14.93], [5.153, 5.156, 14.856], [3.715, 9.208, 7.737], [5.373, 4.081, 16.051], [8.951, 9.142, 10.586], [5.203, 6.975, 6.095], [6.833, 3.389, 15.908], [8.313, 3.641, 8.064], [8.344, 0.599, 12.297], [9.137, 9.652, 12.169], [0.012, 2.103, 8.089], [10.38, 7.104, 9.844], [4.516, 6.73, 7.535], [3.172, 1.799, 6.215], [5.078, 5.465, 5.47], [3.427, 1.845, 7.826], [0.145, 4.946, 12.528], [10.154, 3.68, 10.056], [3.462, 0.288, 5.659], [4.916, 3.97, 7.782], [3.086, 1.014, 14.254], [6.264, 1.948, 11.682], [9.313, 2.744, 8.957], [6.189, 6.384, 14.769], [0.502, 9.185, 8.397], [2.666, 7.799, 18.648], [4.335, 4.248, 22.771], [1.858, 2.492, 24.529], [4.667, 5.997, 24.583], [9.917, 2.49, 24.584], [1.858, 5.995, 24.53], [7.966, 4.354, 18.738], [8.456, 4.427, 16.703], [3.224, 9.494, 23.056], [7.107, 9.496, 24.528], [5.812, 7.743, 24.158], [0.561, 4.24, 24.159], [4.335, 0.745, 22.772], [1.807, 7.745, 22.57], [0.56, 7.741, 24.157], [5.498, 0.291, 18.748], [8.175, 5.998, 20.919], [0.563, 0.74, 24.159], [8.475, 9.493, 23.056], [5.206, 4.58, 17.586], [5.679, 5.777, 20.253], [9.587, 0.742, 22.771], [4.134, 5.981, 18.907], [7.057, 7.741, 22.57], [5.368, 7.785, 18.684], [1.858, 9.492, 24.529], [3.712, 9.211, 16.818], [7.109, 5.996, 24.53], [0.436, 2.432, 20.657], [8.103, 0.808, 19.101], [9.47, 2.425, 19.211], [9.338, 2.696, 17.162], [5.577, 9.355, 20.772], [1.494, 7.769, 20.483], [1.574, 4.179, 20.497], [3.224, 5.997, 23.056], [5.81, 0.743, 24.158], [4.666, 9.493, 24.583], [7.105, 2.492, 24.528], [4.163, 9.429, 19.221], [9.501, 6.071, 19.279], [9.918, 5.991, 24.581], [1.807, 4.244, 22.573], [0.043, 7.81, 18.989], [8.474, 2.49, 23.057], [8.474, 5.992, 23.056], [4.664, 2.497, 24.584], [8.115, 9.415, 20.892], [2.89, 2.471, 20.913], [5.525, 7.803, 15.049], [9.585, 4.239, 22.772], [5.781, 2.53, 20.337], [3.224, 2.496, 23.056], [7.057, 0.743, 22.572], [8.914, 9.538, 17.132], [5.809, 4.245, 24.159], [9.331, 9.518, 19.221], [7.055, 4.245, 22.573], [8.304, 2.657, 20.932], [1.807, 0.746, 22.571], [9.586, 7.742, 22.769], [6.698, 7.662, 20.457], [0.07, 4.259, 19.063], [3.051, 6.184, 20.809], [6.647, 0.664, 20.418], [0.469, 6.02, 20.755], [4.336, 7.745, 22.769], [9.917, 9.491, 24.583], [1.548, 0.71, 20.466], [0.382, 9.522, 20.744], [6.892, 4.148, 20.484], [2.954, 9.394, 20.926], [8.225, 1.097, 15.493], [2.764, 4.489, 18.886], [1.02, 10.396, 16.695], [1.341, 7.601, 13.149], [6.317, 10.21, 15.734], [3.583, 6.379, 16.894], [4.258, 2.947, 15.637], [0.081, 0.701, 18.88], [1.383, 4.858, 16.774], [2.655, 0.288, 18.826], [9.621, 5.9, 17.242], [7.981, 7.729, 18.914], [1.958, 0.711, 11.805], [4.554, 9.714, 14.824], [1.898, 2.229, 16.351], [4.07, 2.317, 18.398], [7.033, 8.397, 16.929]]}, "structure_after_r2SCAN": {"cell_angstrom": [10.5, 10.5, 30.0], "elements": "Si Si O O O O Si Si O Si Si Si O O Si O O O O O Si Si Si O Si Si O O Si Si O Si O O O O O Si Si O O O O O O O O O O O Si O Si O O O Si O O O Si O O O O O O O O Si Si O O O O O O O O Hf Hf O Hf Hf O O Hf O O Hf Hf O O O Hf O O O O O O O Hf O O Hf Hf Hf Hf O O Hf Hf O O O Hf Hf O O O O O O Hf O O Hf Hf O O O O Hf O O Hf O O O Hf O Hf O Ba O Ba Ba O O O O Ba O O O Ba Tb O Ba Tb", "tags": "01010001011101111101010101100000111011110001101110110101101000011001101012222211222222211221121212121111111222211221222111212212121221111122111111111111111111111", "positions_angstrom": [[0.085, 1.847, 6.487], [1.083, 8.163, 9.543], [5.733, 1.923, 9.15], [0.199, 2.565, 12.496], [9.48, 2.924, 5.856], [9.494, 8.159, 6.427], [8.336, 3.964, 6.483], [2.897, 7.707, 16.839], [6.788, 7.422, 6.198], [0.523, 3.72, 13.691], [7.881, 1.869, 11.43], [5.15, 1.536, 10.612], [6.843, 3.628, 5.908], [3.707, 8.834, 12.561], [4.709, 8.937, 11.325], [6.775, 6.288, 13.176], [7.301, 6.158, 15.833], [0.043, 9.83, 12.892], [8.656, 5.58, 6.379], [8.42, 8.417, 13.015], [0.212, 9.227, 6.778], [9.918, 3.75, 11.607], [4.4, 2.756, 8.755], [8.369, 3.348, 11.906], [8.275, 7.118, 6.859], [8.847, 7.594, 9.91], [1.513, 8.886, 10.859], [4.267, 8.167, 5.416], [3.259, 9.254, 6.166], [3.869, 7.798, 8.534], [1.657, 8.867, 6.055], [5.261, 3.991, 6.169], [2.105, 3.538, 14.023], [7.975, 6.764, 10.985], [1.73, 7.802, 15.723], [4.216, 2.88, 5.544], [4.604, 0.05, 10.843], [2.848, 2.307, 14.959], [7.291, 7.487, 12.283], [3.862, 2.625, 10.341], [1.594, 2.156, 5.938], [10.28, 0.24, 6.291], [2.362, 7.375, 8.962], [4.624, 8.07, 9.939], [6.207, 8.612, 11.833], [8.092, 7.309, 8.479], [8.469, 1.711, 9.897], [9.99, 3.951, 14.842], [5.133, 5.055, 14.738], [3.715, 9.208, 7.737], [5.378, 3.978, 15.934], [8.979, 9.11, 10.578], [5.203, 6.975, 6.095], [6.842, 3.309, 15.747], [8.313, 3.641, 8.064], [8.353, 0.572, 12.261], [9.149, 9.625, 12.168], [0.012, 2.103, 8.089], [10.376, 7.06, 9.774], [4.516, 6.73, 7.535], [3.172, 1.799, 6.215], [5.078, 5.465, 5.47], [3.427, 1.845, 7.826], [0.173, 4.922, 12.477], [10.137, 3.712, 10.016], [3.462, 0.288, 5.659], [4.916, 3.97, 7.782], [3.102, 0.964, 14.092], [6.274, 1.912, 11.674], [9.313, 2.744, 8.957], [6.154, 6.3, 14.698], [0.502, 9.185, 8.397], [2.672, 7.709, 18.537], [4.324, 4.155, 22.677], [1.848, 2.4, 24.435], [4.656, 5.905, 24.489], [9.906, 2.398, 24.489], [1.848, 5.902, 24.435], [7.946, 4.294, 18.661], [8.404, 4.359, 16.67], [3.214, 9.402, 22.962], [7.096, 9.404, 24.433], [5.802, 7.651, 24.063], [0.55, 4.147, 24.064], [4.324, 0.653, 22.678], [1.796, 7.653, 22.476], [0.549, 7.648, 24.063], [5.512, 0.19, 18.644], [8.168, 5.91, 20.825], [0.552, 0.648, 24.064], [8.464, 9.401, 22.962], [5.221, 4.475, 17.466], [5.677, 5.68, 20.145], [9.576, 0.649, 22.677], [4.129, 5.887, 18.822], [7.047, 7.648, 22.476], [5.365, 7.691, 18.593], [1.848, 9.4, 24.435], [3.723, 9.116, 16.724], [7.098, 5.904, 24.436], [0.423, 2.334, 20.576], [8.105, 0.718, 18.996], [9.466, 2.328, 19.136], [9.331, 2.648, 17.087], [5.57, 9.266, 20.689], [1.497, 7.68, 20.396], [1.564, 4.074, 20.408], [3.213, 5.904, 22.962], [5.799, 0.651, 24.064], [4.656, 9.401, 24.488], [7.094, 2.4, 24.434], [4.172, 9.34, 19.138], [9.502, 5.992, 19.201], [9.907, 5.899, 24.486], [1.796, 4.151, 22.479], [0.056, 7.721, 18.888], [8.463, 2.398, 22.963], [8.464, 5.899, 22.961], [4.654, 2.405, 24.49], [8.101, 9.328, 20.791], [2.881, 2.373, 20.792], [5.472, 7.713, 14.936], [9.574, 4.147, 22.678], [5.782, 2.44, 20.222], [3.214, 2.404, 22.962], [7.046, 0.65, 22.477], [8.922, 9.444, 17.046], [5.799, 4.152, 24.065], [9.338, 9.424, 19.148], [7.044, 4.153, 22.479], [8.29, 2.564, 20.831], [1.796, 0.654, 22.477], [9.575, 7.65, 22.674], [6.693, 7.571, 20.375], [0.062, 4.167, 18.982], [3.056, 6.118, 20.693], [6.652, 0.574, 20.325], [0.468, 5.93, 20.659], [4.325, 7.653, 22.675], [9.906, 9.399, 24.488], [1.55, 0.619, 20.375], [0.37, 9.435, 20.649], [6.882, 4.057, 20.414], [2.943, 9.305, 20.824], [8.267, 1.014, 15.479], [2.759, 4.393, 18.797], [1.031, 10.282, 16.641], [1.329, 7.533, 13.185], [6.35, 10.121, 15.608], [3.577, 6.269, 16.789], [4.269, 2.832, 15.534], [0.085, 0.618, 18.786], [1.353, 4.74, 16.719], [2.659, 0.195, 18.723], [9.612, 5.815, 17.143], [7.987, 7.639, 18.834], [1.952, 0.668, 11.764], [4.549, 9.655, 14.754], [1.876, 2.121, 16.194], [4.076, 2.227, 18.318], [7.023, 8.319, 16.857]]}, "notes_on_the_results": {"known_limit": "Where our DFT code holds a lanthanide's 4f shell in the core, it uses pslibrary's PAW files with an added f projector. That projector was set by agreement with VASP, so a repeat in VASP isn't wholly independent. "}, "run_times": ["melt and quench of 2 cells with the learned potential PET-MAD, 64 runs (161 atoms): 2,252 to 5,806 s each on 4 vCPUs (AMD EPYC, Intel Xeon).", "r²SCAN relaxation in our DFT code, 127 runs (161 atoms): 147 to 1,047 s each on 16 vCPUs (AMD EPYC, Intel Xeon).", "HSE06 single point in our DFT code, 4 runs (161 atoms): 501 to 868 s each on 16 vCPUs (AMD EPYC, Intel Xeon)."]}